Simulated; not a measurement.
{"property": "XPS core-level shifts at a defect", "host": "4H-SiC", "formula": "SiC", "space_group": "P6_3mc", "defect": "F on a site of C next to a vacancy of Si", "symbol": "F_C–v_Si(-3)", "charge": -3, "series": ["Core-level shifts of F in 4H-SiC", "Core-level shifts of the host's atoms around a guest on a site of C next to a vacancy of Si in 4H-SiC"], "method": "Every value is calculated by DFT, and not measured, in the plane-wave PAW program VASP 6.6.1. The cell has 160 sites, on a lattice from r²SCAN in our DFT code, with one mean-value k-point, a cutoff of 410 eV and the PAW files C, F and Si_GW. The start is the lowest state of this charge in an earlier search of many sites, shapes and spins, in r²SCAN and HSE06. Its relaxation is in the meta-GGA r²SCAN, as a closed shell. That state's bonds, charges and core levels are used to choose at most three atoms, within 5.5 Å of the defect. On that structure, r²SCAN, the screened hybrid HSE06 and the GGA PBEsol give each one's binding energy as the difference of two total energies (ΔSCF), without and with a whole core hole. Its electron leaves the cell, the valence electrons relax, and the atoms and the other core electrons are held. The hole has no spin, and there is no spin–orbit coupling. Such an energy holds a constant of the PAW file, so only its shift is given, from a reference in the same supercell. Our own code aligns each cell with the perfect one by its far atoms' core levels, and takes out the potential of a charged defect's images, as Kumagai and Oba's point charges (Phys. Rev. B 89, 195205) in the crystal's calculated static permittivity. Bader charges are from critic2, with the smooth valence density summed in the whole density's basins, so they can differ from all-electron ones. The warm-ups start from neutral atoms' density, which in a charged cell draws a harmless warning from VASP's mixer (BRMIX).", "definitions": "A positive shift is to a higher binding energy. It's that between two peaks of one sample, with one Fermi level, in the limit of few defects. A defect that moves the Fermi level also moves all the peaks together, which isn't counted. A charged defect's own potential is counted, with no screening by free carriers or by a nearby defect of the other sign. The initial-state part is from the Kohn–Sham core level in the ground state, and the screening part is the rest, which is negative where the electrons screen the hole better than at the reference. The final state is the one that an SCF with a closed shell reached, and there are no satellites, widths or intensities. Few atoms lie beside a dilute defect, so a shift doesn't show that its peak could be seen. A small v is a vacancy.", "lab_check": "This method missed its lab check, whose mark was a mean miss of 25%. On 36 shifts of a host's atom with one or two known bonds changed, r²SCAN's mean miss was 0.63 eV, or 56% of the measured shifts' mean size (59% in HSE06 and 52% in PBEsol). Of the 34 that were measured at 0.3 eV or more, it gave 33 the right sign and 1 almost no shift, but it gave the smaller shift of Si–H in silicon the wrong sign. All are lines of O, C, Si, Ge or As, so no metal's line was checked, and none was measured at a lone defect in a bulk crystal. They are of the same bond at a surface, at an interface or in a film, where its strain, screening and charge differ. Our shift was too large in 13 of the 14 where our defect was charged (mostly O–H), and too small in 15 of the 22 where it was neutral. On 6 shifts between two forms of a guest, mostly in heavily doped or implanted samples, r²SCAN's mean miss was 2.55 eV (89%), with every sign right. Most of that miss is from two shifts in SiO₂ between forms of opposite charge, which it made about 2.5 times too large.", "known_error": "In our tests in r²SCAN, a cell about twice as large moved 35 shifts at 16 charged defects by a mean 0.02 eV (1.5% of their mean size) and at most 0.08, and 12 shifts at 6 neutral ones by a mean 0.04 eV (6%) and at most 0.15, at a deep defect in silicon. A cutoff of 600 eV with harder PAW files for the light elements moved 20 shifts by a mean 0.01 eV (0.7%). Like atoms' core levels in the perfect cells differ by up to 0.04 eV, and mostly by under 0.01, so a shift of under 0.1 eV means little. Searching 61 defects again, with three times the random moves, found a lower state at 7 of their 183 stable charges (4%).", "notes": ["In our tests on a few gas molecules, the frozen core of this PAW file for Si made Si 2p shifts about 10% larger than all-electron ΔSCF's in PySCF with bonds to F or Cl, and about 20% with bonds to O."], "lines": [{"line": "F 1s", "atom": "F1", "which": "the defect's own F", "neighbours_in_r²SCAN": "1 Si at 1.62 Å", "Bader_charge_in_r²SCAN_e": -0.91, "against": "the line of F_C(+1) in the same crystal", "shift_eV": {"r²SCAN": -3.34, "HSE06": -3.35, "PBEsol": -3.19}, "agreement_between_methods": "The three methods agree on the sign. They span 0.16 eV, or 5% of their mean size.", "parts_in_r²SCAN_eV": {"initial_state": -3.38, "screening": 0.04}, "alignment_and_images_included_in_r²SCAN_eV": -1.45, "reference_sites_in_r²SCAN": [{"neighbours": "2 Si at 1.79 to 1.80 Å", "Bader_charge_e": -0.99}]}, {"line": "Si 2p", "atom": "Si2", "which": "the Si whose bonds the defect changes most, or one of several such, which is on or near a site of its own, 1.6 Å from the nearest part of the defect", "neighbours_in_r²SCAN": "1 F at 1.62 Å and 3 C at 1.83 to 1.88 Å", "Bader_charge_in_r²SCAN_e": 2.85, "against": "the line of Si on the same kind of site in the perfect crystal", "shift_eV": {"r²SCAN": -0.22, "HSE06": -0.21, "PBEsol": -0.29}, "shift_from_the_mean_line_of_all_its_sites_eV": {"r²SCAN": -0.24, "HSE06": -0.23, "PBEsol": -0.31}, "agreement_between_methods": "The three methods agree on the sign. They span 0.08 eV, or 33% of their mean size.", "parts_in_r²SCAN_eV": {"initial_state": -0.39, "screening": 0.17}, "alignment_and_images_included_in_r²SCAN_eV": -1.09, "reference_sites_in_r²SCAN": [{"is_this_atom's": true, "share": 0.5, "neighbours": "4 C at 1.88 to 1.89 Å", "Bader_charge_e": 2.74, "shift_from_the_mean_eV": -0.02}, {"share": 0.5, "neighbours": "4 C at 1.89 to 1.90 Å", "Bader_charge_e": 2.73, "shift_from_the_mean_eV": 0.02}]}, {"line": "C 1s", "atom": "C5", "which": "the C whose bonds the defect changes most, or one of several such, which is on or near a site of its own, 2.1 Å from the nearest part of the defect", "neighbours_in_r²SCAN": "3 Si at 1.77 Å", "Bader_charge_in_r²SCAN_e": -2.63, "against": "the line of C on the same kind of site in the perfect crystal", "shift_eV": {"r²SCAN": -3.1, "HSE06": -3.15, "PBEsol": -2.93}, "shift_from_the_mean_line_of_all_its_sites_eV": {"r²SCAN": -3.12, "HSE06": -3.18, "PBEsol": -2.96}, "agreement_between_methods": "The three methods agree on the sign. They span 0.22 eV, or 7% of their mean size.", "parts_in_r²SCAN_eV": {"initial_state": -2.94, "screening": -0.16}, "alignment_and_images_included_in_r²SCAN_eV": -1.09, "reference_sites_in_r²SCAN": [{"is_this_atom's": true, "share": 0.5, "neighbours": "4 Si at 1.88 to 1.90 Å", "Bader_charge_e": -2.73, "shift_from_the_mean_eV": -0.03}, {"share": 0.5, "neighbours": "4 Si at 1.89 Å", "Bader_charge_e": -2.73, "shift_from_the_mean_eV": 0.03}]}], "structure_in_r²SCAN": {"shape": "One F lies 0.88 Å from a 4-fold site of C, with 1 Si at 1.62 Å. A 4-fold site of Si is empty, 1.62 Å from the F. The empty site of Si is of kind 1 of 2, which has 4 C at 1.88 to 1.89 Å in the perfect crystal. The site of C that holds F is of kind 1 of 2, which has 4 Si at 1.88 to 1.90 Å in the perfect crystal.", "largest_force_eV_per_Å": 0.02, "triplet_above_the_closed_shell_at_this_structure_and_k_point_eV": 1.44, "nearest_and_most_shifted_atoms": {"columns": "atom, x, y and z (Å from the defect's middle), Bader charge (e), and initial-state shift (eV; C 1s, F 1s and Si 2p) from its own site in the perfect crystal, or for one of the defect's own atoms from its reference", "rows": ["F1 -0.468 0.659 -0.070 -0.91 -3.38", "Si2 -0.953 2.187 0.192 +2.85 -0.39", "C3 0.457 -2.616 -0.621 -2.64 -2.72", "C4 0.483 -0.643 2.171 -2.63 -2.80", "C5 2.204 0.359 -0.629 -2.63 -2.94", "Si6 -2.552 -0.679 -0.136 +2.05 -0.78", "Si7 -1.201 0.095 -2.373 +2.02 -0.93", "C8 0.527 2.982 -0.543 -2.76 -1.14", "C9 -1.051 2.072 2.024 -2.76 -1.07", "Si10 2.045 1.983 0.062 +2.76 -1.52", "Si11 0.490 1.087 2.601 +2.74 -1.44", "Si12 -1.015 -1.518 2.546 +2.73 -1.50", "Si13 1.994 0.230 -2.380 +2.73 -1.59", "Si14 1.963 -3.287 0.055 +2.74 -1.45", "Si15 3.507 -0.627 0.055 +2.75 -1.57", "Si16 1.975 -1.516 2.578 +2.74 -1.52", "Si17 0.461 -2.460 -2.393 +2.74 -1.57"]}, "references": {"F_C(+1)": "One F lies 0.86 Å from a 4-fold site of C, with 2 Si at 1.79 to 1.80 Å. The site of C that holds F is of kind 2 of 2, which has 4 Si at 1.89 Å in the perfect crystal."}, "primitive_cell_Å": ["3.0779 0.0000 0.0000", "-1.5390 2.6655 0.0000", "0.0000 0.0000 10.0772"], "supercell_matrix": [[0, 4, 0], [2, -1, -1], [-5, -2, 0]], "nearest_image_Å": 12.3}, "run_times": ["r²SCAN relaxation in VASP, with core levels and a triplet's single point, 2 runs (159 to 160 atoms): 626 to 634 s each on 16 vCPUs (AMD EPYC).", "r²SCAN relaxation of the perfect cell in VASP, with core levels and Bader charges (160 atoms): 369 s on 16 vCPUs (AMD EPYC).", "r²SCAN single point in VASP, and its Bader charges in critic2, 3 runs (159 to 160 atoms): 179 to 228 s each on 16 vCPUs (AMD EPYC).", "r²SCAN single points without a core hole and with each, in VASP, from a semilocal warm-up, 4 runs (159 to 160 atoms): 379 to 1,762 s each on 16 vCPUs (AMD EPYC, Intel Xeon).", "HSE06 single point without a core hole, in VASP, from a semilocal warm-up, 3 runs (159 to 160 atoms): 336 to 651 s each on 16 vCPUs (AMD EPYC, Intel Xeon).", "HSE06 single point with a core hole, in VASP, from a semilocal warm-up, 8 runs (159 to 160 atoms): 397 to 760 s each on 16 vCPUs (AMD EPYC).", "PBEsol single points without a core hole and with each, in VASP, from a semilocal warm-up, 4 runs (159 to 160 atoms): 191 to 324 s each on 16 vCPUs (AMD EPYC).", "PBEsol single point without a core hole, in VASP, from a semilocal warm-up (160 atoms): 72 s on 16 vCPUs (AMD EPYC)."]}